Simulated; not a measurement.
{"step": "Si–H → bare Si + H in a nearby bond, in a cell of charge +1", "site": "a dangling bond on Si, backed by two Si and one O", "place": "0.7 Å into the Si from interface 1, the upper (001) face of Si under HfSiO₄", "stack": "HfSiO₄ on Si(001)", "series": ["H that leaves one passivated site, to end in a nearby bond (at H108, a dangling bond on Si, backed by two Si and one O) in a stack of HfSiO₄ on Si(001), by the charge", "the step X–H → bare X + H in a nearby bond, in a cell of charge +1 (X is the site's own atom), at the dangling bonds in a stack of HfSiO₄ on Si(001)"], "model": "The clean cell has 234 atoms and is 10.9 × 10.9 Å in the plane. It repeats 17 Å of Si and 16 Å of amorphous HfSiO₄, with no vacuum. The cell is a periodic stack of 17 Å of Si(001), at its own r²SCAN lattice in the plane, and 16 Å of amorphous HfSiO₄, of about 5.5 g/cm³. The channel's two faces have 24 Si–O and 4 Si–H bonds, and 2 Si–Si between their own atoms. The film has just enough oxygen to close every shell. The learned potentials NEP89 and PET-MAD melted the film and cooled it over about 160 ps, with restraints that kept the faces' chosen bonds, the layers and a small dipole, and kept it from crystallising. It was chosen from several such quenches for a clean gap and a weak field in the channel, in r²SCAN. r²SCAN made and undid 24 defects in it, to let it settle, and relaxed its atoms and its period. A real interface has many local structures, and this is only one model.", "method": "Plane-wave PAW DFT in our DFT code, with waves that fade out about a cutoff of 510 eV and end at 561, the one k-point (¼, ¼, ¼) and 0.01 eV of Gaussian smearing. A model of springs sketched routes for this step, with its possible partners and the sides from which they meet. A learned potential followed those, and proposed 4 routes. The meta-GGA r²SCAN took a single point at each one's top, and relaxed the ends of each, with all atoms free in a fixed lattice. It ran a climbing-image nudged elastic band of five inner images on 3 of them, and the one with about the lowest top is given, with a preference for the named bonds and for low ends. The screened hybrid HSE06 then relaxed that route's ends and band again. The values in the double range-separated hybrid HISS are single points on HSE06's structures. A charge's periodic images are removed by this study's own solution of Komsa and Pasquarello's model for layered dielectrics. A band edge is the bulk's in the same functional, lined up by the potential in its layer. Every functional's start, top and end were solved with a search for lower electronic states. This is one step at one site of one model, and another mechanism can be lower. The energies have no vibrations, tunnelling or temperature.", "known_errors": "Against 10 measured activation energies of H₂'s reaction with dangling bonds and of the H's loss, with zero-point terms, HSE06 was 0.35 eV off on average (16% of their size). That missed our marks, but beat predicting no change between like cases. The others' mean misses were: HISS 0.36 eV (17%), r²SCAN 0.39 eV (18%). At the Si and Ge of a channel, its barriers counted from H₂ in the gas were on average 0.33 eV too low (21%), and its energies to free an H atom 0.48 eV too high (18%). Some of the measured barriers count from H₂ dissolved in the oxide, which could move that first error by 0.1 eV (6%) either way. Those are all in Si, SiGe, SiC or SiO₂, and no other material's, passivant's or step's energy was checked. In 162 cases drawn at random, a wider search from another seed found a top over 0.1 eV lower in r²SCAN for 11, by up to 1.05 eV (65% of its barrier). In 124 cases, VASP's r²SCAN barrier on the same structures differed by 0.01 eV on average (0.9%).", "notes": ["In HSE06, HISS and r²SCAN the start has a hole in the stack's own bands, or on atoms further from the site. Its energy then may depend on this thin cell, so no barrier or reaction energy uses it."], "conventions": "The reaction energy is the end's less the start's. Each is this route's own local minimum, with the reactants or the products side by side, and their lowest form can lie well under it. Atoms keep their numbers in the clean stack, but for added ones and the site's own H, which follow those, and z runs across the layers. Each near atom is given in one periodic image, so a bond may cross the cell's edge. An IAO charge is an atom's charge in our DFT code's intrinsic atomic orbitals. This thin cell's gap is wider than the bulk's, so it can hold a carrier on atoms that it would leave in a thick layer.", "bonds_in_HSE06": {"broken": ["Si94–Si102", "Si97–H235"], "formed": ["Si94–H235", "Si102–H235"]}, "reverse_barrier_eV": {"HSE06": 0.79, "HISS": 0.9, "r²SCAN": 0.8}, "eV over the neutral passivated site alone and a hole at the valence edge of Si": {"top": {"HSE06": 2.41, "HISS": 2.4, "r²SCAN": 2.57}, "end": {"HSE06": 1.62, "HISS": 1.5, "r²SCAN": 1.77}}, "paths": {"HSE06": {"distance_along_it_angstrom": [0.0, 0.94, 1.76, 2.64, 3.33, 3.97, 4.62], "uncorrected_energy_eV": [0.0, 0.48, 1.69, 2.23, 1.75, 1.52, 1.43], "lengths_angstrom": {"Si94–Si102": [2.35, 2.36, 2.36, 2.55, 2.94, 3.13, 3.05], "Si94–H235": [3.15, 2.59, 1.87, 1.55, 1.53, 1.53, 1.55], "Si97–H235": [1.48, 1.48, 1.52, 1.9, 2.49, 2.95, 3.25], "Si102–H235": [3.95, 3.17, 2.71, 1.97, 1.63, 1.6, 1.63]}}, "r²SCAN": {"distance_along_it_angstrom": [0.0, 0.92, 1.77, 2.6, 3.28, 4.0, 4.62], "uncorrected_energy_eV": [0.0, 0.46, 1.83, 2.36, 1.92, 1.64, 1.56], "lengths_angstrom": {"Si94–Si102": [2.35, 2.36, 2.36, 2.56, 2.94, 3.14, 3.04], "Si94–H235": [3.15, 2.59, 1.86, 1.55, 1.53, 1.53, 1.56], "Si97–H235": [1.48, 1.48, 1.52, 1.92, 2.49, 3.0, 3.25], "Si102–H235": [3.95, 3.18, 2.66, 1.96, 1.63, 1.61, 1.62]}}}, "hydrogen's_vibrations_in_r²SCAN": {"moving_atoms_with_all_others_held": ["H235"], "harmonic_modes_per_cm": {"start": [643, 771, 2182], "top": ["593i", 666, 1813], "end": [531, 890, 2064]}, "zero_point_energy_to_add_eV": {"barrier": {"H": -0.069, "D": -0.049}, "reverse_barrier": {"H": -0.062, "D": -0.044}, "reaction_energy": {"H": -0.007, "D": -0.005}}}, "rates": {"about": "Estimates as (kT/h) exp(−barrier/kT), with any zero-point term above, and with no entropy or tunnelling. They are for atoms that already lie as at that end, so the supply of a reactant isn't in them. A barrier under 0.15 eV has none, nor has a path with no top between its ends, or an end that is held or that lies over a dip. The isotope ratio is from the harmonic partition functions of the modes above. An error of 0.1 eV is a factor of 18 at 125 °C, and of 6 at 400 °C.", "reverse at 125 °C": {"log10_per_second": {"HSE06": 3.7, "HISS": 2.3, "r²SCAN": 3.6}, "spread_in_decades": 1.4, "rate_over_that_with_D_for_every_moving_H": 1.9}, "reverse at 400 °C": {"log10_per_second": {"HSE06": 7.7, "HISS": 6.9, "r²SCAN": 7.6}, "spread_in_decades": 0.8, "rate_over_that_with_D_for_every_moving_H": 1.6}}, "electrons_in_HSE06": {"gap of Si, eV": 1.13, "start": {"iao_charges": {"H235": -0.11, "Si97": 0.67, "Si94": -0.15, "Si102": 1.1}, "hirshfeld_spins": {"Si89": 0.03, "Si99": 0.03, "Si73": 0.02, "Si81": 0.02}}, "top": {"iao_charges": {"H235": 0.06, "Si97": 0.56, "Si94": -0.05, "Si102": 1.17}, "hirshfeld_spins": {"Si97": 0.54}, "localised orbitals over the valence edge of Si": [{"eV": -0.6, "spin": "up", "filling": 1.0, "largest_shares": {"Si97": 0.17, "Si91": 0.05, "Si94": 0.03, "Si82": 0.03}}, {"eV": 0.95, "spin": "down", "filling": 0.0, "largest_shares": {"Si97": 0.26, "Si94": 0.09, "H235": 0.07, "Si81": 0.05}}]}, "end": {"iao_charges": {"H235": -0.17, "Si97": 0.52, "Si94": 0.16, "Si102": 1.29}, "hirshfeld_spins": {"Si97": 0.54}, "localised orbitals over the valence edge of Si": [{"eV": 0.91, "spin": "down", "filling": 0.0, "largest_shares": {"Si97": 0.34, "Si94": 0.11, "Si91": 0.07}}]}}, "ends_in_HSE06": {"start": [{"atom": "H235", "bonds_angstrom": {"Si97": 1.481}}, {"atom": "Si97", "bonds_angstrom": {"H235": 1.481, "O107": 1.659, "Si94": 2.316, "Si91": 2.321}, "bond_angles_degrees": [106.1, 107.2, 108.8, 110.0, 110.1, 114.5]}, {"atom": "Si94", "bonds_angstrom": {"Si81": 2.315, "Si97": 2.316, "Si86": 2.336, "Si102": 2.348}, "bond_angles_degrees": [103.7, 103.9, 105.8, 107.6, 117.0, 117.4]}, {"atom": "Si102", "bonds_angstrom": {"O113": 1.598, "O106": 1.648, "Si94": 2.348, "Si93": 2.42}, "bond_angles_degrees": [101.5, 102.8, 104.9, 106.2, 113.9, 127.9]}], "end": [{"atom": "H235", "bonds_angstrom": {"Si94": 1.551, "Si102": 1.628}, "bond_angles_degrees": [146.8]}, {"atom": "Si97", "bonds_angstrom": {"O107": 1.651, "Si94": 2.311, "Si91": 2.328}, "bond_angles_degrees": [103.9, 107.9, 108.6]}, {"atom": "Si94", "bonds_angstrom": {"H235": 1.551, "Si97": 2.311, "Si86": 2.321, "Si81": 2.323}, "bond_angles_degrees": [92.1, 100.0, 109.7, 113.1, 114.8, 123.9]}, {"atom": "Si102", "bonds_angstrom": {"O113": 1.575, "O106": 1.61, "H235": 1.628, "Si93": 2.381}, "bond_angles_degrees": [83.5, 98.4, 107.7, 110.1, 110.7, 136.3]}]}, "near_atoms_in_HSE06_angstrom": {"start": {"H235": [0.65, -1.91, 0.94], "Si94": [-0.02, 0.09, -1.39], "Si97": [1.42, -1.18, -0.09], "Si102": [-0.96, 1.6, 0.14], "O113": [-1.1, 0.69, 1.44], "O107": [2.46, -0.1, 0.62], "O106": [0.04, 2.84, 0.55], "Si86": [-1.49, -1.39, -2.46], "Hf214": [-0.49, 0.37, 3.32], "Si81": [1.33, 1.4, -2.73], "O223": [1.25, -0.9, 3.18], "Si98": [3.56, 1.08, 0.22], "Si89": [2.62, 2.68, -1.26], "Si93": [-2.72, 2.72, -1.1], "Si91": [2.71, -2.69, -1.29], "Si99": [1.07, 3.95, -0.08], "O183": [-0.99, 2.29, 3.79], "Si138": [1.33, -2.4, 3.85], "Si80": [-0.1, -2.69, -3.87], "Si77": [-2.84, 0.0, -3.83], "Si73": [2.66, 0.02, -4.04], "O170": [0.59, -3.68, 3.12], "Si78": [-0.08, 2.76, -4.02], "Si82": [4.0, -1.31, -2.65], "Si85": [-4.17, 1.39, -2.43], "Si88": [-1.47, 4.05, -2.62], "O192": [2.83, -3.03, 3.69], "O111": [3.62, -4.02, 1.61]}, "top, those over 0.1 Å from the start": {"H235": [0.0, 0.0, 0.0], "Si94": [-0.04, 0.07, -1.54], "Si102": [-1.03, 1.67, 0.17], "O107": [2.45, -0.07, 0.48], "Si81": [1.39, 1.48, -2.73]}, "end, those over 0.1 Å from the start": {"H235": [-0.78, 1.0, -0.97], "Si94": [0.11, -0.12, -1.57], "Si97": [1.43, -1.17, 0.0], "Si102": [-1.17, 1.87, 0.35], "O106": [0.02, 2.92, 0.62], "Si86": [-1.53, -1.46, -2.52], "Si93": [-2.82, 2.82, -1.09]}}, "other_routes_in_r²SCAN": ["Its top lies 0.15 eV over the given one's.", "Its top lies 0.17 eV over the given one's."], "run_times": ["r²SCAN relaxation in our DFT code (234 atoms): 97 s on 16 vCPUs (AMD EPYC).", "r²SCAN single point with a search for lower states in our DFT code, 4 runs (234 atoms): 191 to 533 s each on 16 vCPUs (AMD EPYC, Intel Xeon 6975P-C).", "sketches of the reaction's routes from a model of springs: 5 s on 2 vCPUs (AMD EPYC).", "searches for saddles and their ends with a learned potential, and not DFT (234 atoms): 27 s on one shared H100.", "r²SCAN single point in our DFT code, 4 runs (234 atoms): 103 to 299 s each on 16 vCPUs (AMD EPYC, Intel Xeon).", "r²SCAN relaxation of a reaction's end in our DFT code, 8 runs (234 atoms): 150 to 645 s each on 16 vCPUs (AMD EPYC, AMD EPYC 9755, Intel Xeon, Intel Xeon 6975P-C).", "r²SCAN elastic band in our DFT code, 3 runs (234 atoms): 1,140 to 1,984 s each on 32 vCPUs (AMD EPYC).", "HSE06 relaxation in our DFT code (234 atoms): 419 s on 16 vCPUs (AMD EPYC).", "HSE06 single point with a search for lower states in our DFT code (234 atoms): 46 s on one H200.", "HSE06 relaxation of a reaction's end in our DFT code, 2 runs (234 atoms): 686 to 943 s each on 16 vCPUs (AMD EPYC).", "HSE06 elastic band in our DFT code (234 atoms): 6,467 s on 32 vCPUs (AMD EPYC).", "HSE06 single point with a search for lower states in our DFT code, 3 runs (234 atoms): 843 to 1,246 s each on 32 vCPUs (AMD EPYC, Intel Xeon).", "HISS single point with a search for lower states in our DFT code, 3 runs (234 atoms): 1,012 to 2,172 s each on 32 vCPUs (AMD EPYC, Intel Xeon).", "HISS single point with a search for lower states in our DFT code (234 atoms): 94 s on one H100.", "r²SCAN displacements of hydrogen in our DFT code, 3 runs (234 atoms): 489 to 1,326 s each on 16 vCPUs (AMD EPYC 9755, Intel Xeon 6975P-C, Intel Xeon Platinum 8259CL)."]}